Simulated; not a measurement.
{"formula": "FeCu4Zn5", "space_group": "P4/mmm", "property": "Bader charges", "method": {"name": "r²SCAN, with Bader's analysis of the density", "program": "our DFT code", "known_error": "In our tests on over 100 crystals, our DFT code's and VASP's mean charges of an element differed by 0.01 e in the median, and by about 0.3 e at most, in perchlorates, where our DFT code's match a calculation with all the electrons."}, "notes": ["Sites are numbered by element in the order of the structure's list, and are given only where an element's atoms differ by 0.05 e or more.", "A Bader charge is not an oxidation state: in a salt it's usually smaller, and in an alloy it also counts how the atoms share the space.", "Our own script averages the atoms' charges, and gives any maximum of the density on a bond between two like atoms of a non-metal or metalloid to those atoms.", "Electrons between the atoms, as in an electride, count as an atom's unless the density has a maximum there.", "The remaining notes are on the crystal's structure and ground state.", "r²SCAN puts the magnetic metals Cr, Fe and Co too low in energy beside many of their compounds, so one that has been made can seem unstable, most of all where that element is among its competing phases.", "r²SCAN can give a metal moments that are too large, or that the real one lacks, and can choose the wrong order."], "caution": "The crystal's structure or ground state is in some doubt; see the notes after the results.", "values": {"mean_charges_e": {"Fe": 0.13, "Cu": -0.16, "Zn": 0.1}, "charges_of_unlike_sites_e": {"Zn1": 0.15, "Zn2": 0.02, "Zn3": 0.15}, "mean_basin_volumes_Å3": {"Fe": 12.7, "Cu": 12.5, "Zn": 12.4}}, "structure": {"cell": {"a": 2.676, "c": 17.426}, "sites": [["Fe", "1a", 0, 0, 0], ["Cu", "2g", 0, 0, 0.2029], ["Cu", "2g", 0, 0, 0.4008], ["Zn", "1d", 0.5, 0.5, 0.5], ["Zn", "2h", 0.5, 0.5, 0.1036], ["Zn", "2h", 0.5, 0.5, 0.3017]], "relaxed_in": "r²SCAN", "starting_structure": "a calculated one from the Alexandria database"}, "ground_state": {"method": "r²SCAN", "program": "our DFT code", "energy_above_hull_meV_per_atom": 27, "magnetic_order": "ferromagnetic", "kind_of_order_is_decided_in_this_method": false}, "notes_on_the_results": {"notes": ["The remaining notes are on the crystal's structure and ground state.", "The magnetic order is undecided, since the lowest states are too close to rank with confidence."]}, "run_times": {"this_property": ["Our DFT code, r²SCAN single point with Bader charges (10 atoms, 676 k-points, spin-polarised): 88 s on 4 vCPUs (AMD EPYC)."]}}